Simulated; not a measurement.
{"formula": "Sb2S3", "space_group": "C2/m", "property": "point defect", "of": {"defect": "interstitial Sb"}, "method": {"name": "HSE06 supercell at one k-point, with the atoms held where r²SCAN+rVV10 left them after a search in PBEsol, and corrected for its size", "program": "VASP 6.6.1, with our DFT code for the band gap and the permittivities, and pydefect 0.10.1 for the correction", "known_error": "This sort of defect wasn't checked systematically, but donors' levels deeper than 0.1 eV were 0.3 eV from measured ones on average, and anion vacancies' 0.5 eV."}, "notes": ["Charges from +3 to +1 were calculated, in a supercell of 50 atoms whose images lie 9.5 Å apart. There, at one mean-value k-point, away from Γ, VASP relaxed 16 defect structures with PBEsol, and then, with r²SCAN+rVV10, the best at each charge that the defect held. A relaxation stops, often at its first step in the second functional, once it is predicted to gain under 4 meV more in the first or 8 meV in the second, and that gain is counted. One that runs out of steps may have up to 50 meV left. The size correction (after Kumagai and Oba) uses a static permittivity of 7 to 92 by axis.", "Only its likeliest places were calculated, so a lower one may have been missed. Only the nearest neighbours are listed, so longer bonds may be left out.", "The remaining notes are on the crystal's structure and ground state.", "The gap in r²SCAN+rVV10 is typically 20 to 30% too narrow, by our tests."], "caution": "Some of these results are doubtful; see the notes after them.", "values": {"host_band_gap_eV": 1.76, "stable_charges": null, "transition_levels": [{"charges": "+3/+1", "above_valence_band_eV": null, "below_conduction_band_eV": null}, {"charges": "+1/0", "above_valence_band_eV": null, "below_conduction_band_eV": null}]}, "structure": {"cell": {"a": 14.374, "b": 3.793, "c": 9.482, "beta": 97.82}, "sites": [["Sb", "4i", 0.0068, 0, 0.2928], ["Sb", "4i", 0.2461, 0, 0.6832], ["S", "4i", 0.1509, 0, 0.1715], ["S", "4i", 0.3533, 0, 0.5034], ["S", "4i", 0.4301, 0, 0.1468]], "relaxed_in": "r²SCAN+rVV10", "starting_structure": "a guess, made by putting other elements into another crystal's structure, and relaxing or resizing it with learned potentials"}, "ground_state": {"method": "r²SCAN+rVV10", "program": "our DFT code", "energy_above_hull_meV_per_atom": 41, "magnetic_order": "none"}, "notes_on_the_results": {"notes": ["VASP then ran HSE06 on two of the defect's structures and on the perfect cell, with the atoms held. Those are the states that were stable in r²SCAN or might become so, and the hybrid hasn't tested any other charge. The valence-band top is the perfect cell's highest level, moved by r²SCAN's step from its k-point to the true top, and the gap of 1.8 eV is HSE06's by our DFT code. These values leave out spin–orbit coupling, which narrows the ground state's gap by 0.04 eV.", "The study in r²SCAN has these doubts. No charge more negative than +1 was calculated. The defect may rearrange again to take more carriers, so which of those are stable isn't known. The hybrid ran only on its structures, so a level beside a charge of 0 isn't settled here either.", "As the Fermi level rises through the gap, the defect's charge seems to go from +3 to +1, then 0. (+3/+1) isn't settled: at a charge of +2, the search for a trapped electron found only one that has at most a quarter of its orbital on any one atom, and whose depth this method can't give. Such a carrier can still be a small polaron that one atom shares with its neighbours. By r²SCAN or r²SCAN+rVV10, with the self-interaction taken out, most that we examined had over two thirds of their orbital on seven atoms. Whatever that state's energy, the charges +3 and +1 cross 1.02 eV above the valence-band top and 0.75 eV below the conduction-band bottom. The charge of +1 may not be stable at all, since the state at a charge of +2 may lie lower. (+1/0) is shallow: no supercell had that charge, and a hydrogen-like model with a calculated band mass of 0.42 free-electron masses binds it by roughly 0.01 eV. No negative state was found to be stable in the gap.", "Counting from the valence-band top, the study from r²SCAN+rVV10's energies, in the same gap, has (+3/+1) unsettled at 1.01 eV; (+1/0) shallow, about 0.01 eV from the conduction-band bottom by a hydrogen-like model. Not all of that study's levels are settled.", "At a charge of +3, it has 6 S at 2.68 Å and 2 Sb at 3.24 Å. At a charge of +1, it has 4 S at 2.57 to 2.90 Å and 1 Sb at 2.82 Å, and 2 S atoms have moved 0.9 to 1.1 Å off their sites.", "No run was made at a charge of 0, so a deeper state there isn't ruled out. No run was made at a negative charge, since the search stops where PBEsol shows no level of the defect's own for more electrons, so such a state isn't ruled out. The search stops at a charge of +3, though the defect has more electrons to lose. So a level may be missing where the Fermi level is low.", "The remaining notes are on the crystal's structure and ground state.", "Started from a learned potential's guess instead, DFT relaxes the crystal into another form, with space group C2/m and 24.91 Å³ per atom, which is 13 meV per atom lower.", "The crystal lies 41 meV per atom above another structure of this formula, one from the Materials Project in space group Pnma."]}, "run_times": {"this_property": ["Our DFT code, r²SCAN single point, 2 runs (10 atoms): 8 s (40 k-points) and 14 s (144 k-points) on 4 vCPUs (AMD EPYC).", "Our DFT code, r²SCAN single point with band energies (10 atoms, 40 k-points, bands at 98 k-points): 8 s on 16 vCPUs (AMD EPYC).", "Our DFT code, r²SCAN single point with band energies, 4 runs (10 atoms): from 8 s (40 k-points, bands at 10 k-points) to 21 s (80 k-points, bands at 4 k-points) on 4 vCPUs (AMD EPYC), summing to 55 s.", "Our DFT code, HSE06 single point with band energies (10 atoms, 60 k-points, bands at 6 k-points): 2.8 min on 16 vCPUs (AMD EPYC).", "Our DFT code, r²SCAN DFPT Γ-point phonons, permittivity and Born charges with their ground state (10 atoms, 108 k-points, further k-points of its own for the field's response): 50 s on 16 vCPUs (AMD EPYC).", "Our DFT code, r²SCAN DFPT Γ-point phonons with their ground state (10 atoms, 432 k-points): 79 s on 16 vCPUs (AMD EPYC).", "pydefect, finite-size charge corrections, 25 runs: 2 to 10 s each on 4 vCPUs (AMD EPYC), summing to 88 s.", "Its runs, timed or not, include those on the perfect crystal, and the semilocal search for the defect's structures."]}}